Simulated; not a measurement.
{"formula": "Sc2O3", "space_group": "Ia-3", "property": "infrared spectrum", "method": {"name": "r²SCAN, from the harmonic vibrations at Γ and the Born charges", "program": "our DFT code", "known_error": "In our tests of r²SCAN on 200 measured infrared and Raman lines of 41 crystals, half of the frequencies were within 1.6% and nine in ten within 7%, soft ones worst, but no intensity was compared with a measurement."}, "notes": ["By symmetry, the optical modes are 4Ag + 4Eg + 14Tg, seen in Raman spectra alone; 16Tu, seen in infrared spectra alone; and 5Au + 5Eu, seen in neither.", "The lines are at their harmonic, transverse frequencies. Stability away from Γ wasn't calculated. Only some are described one by one, mostly the strongest. Intensities are areas, averaged over directions and for a mole of the formula as it's written. A relative one has the largest as 100, and is null where symmetry forbids the line. Only the main shares of the kinetic energy are given. A line with no motion named may still stretch bonds.", "The remaining notes are on the crystal's structure and ground state.", "The gap in r²SCAN is typically 20 to 30% too narrow, by our tests."], "caution": "Some of these results are doubtful; see the notes after them.", "structure": {"cell": {"a": 9.836}, "sites": [["Sc", "8a", 0, 0, 0], ["Sc", "24d", 0.2859, 0, 0.25], ["O", "48e", 0.0955, 0.1415, 0.6311]], "relaxed_in": "r²SCAN", "starting_structure": "a measured one from the Crystallography Open Database"}, "values": {"infrared_active_lines": 16, "strongest_line_cm-1": 404, "its_intensity_km_per_mol": 1847, "total_intensity_km_per_mol": 5359, "highest_polar_longitudinal_frequency_cm-1": 719, "lines": [{"frequency_cm-1": 165, "symmetry": "Au", "relative_intensity": null, "raman_active": false, "kinetic_energy": "Sc 87%"}, {"frequency_cm-1": 250, "symmetry": "Tu", "relative_intensity": 4, "raman_active": false, "kinetic_energy": "Sc 93%"}, {"frequency_cm-1": 308, "symmetry": "Tu", "relative_intensity": 16, "raman_active": false, "kinetic_energy": "O 55%, Sc 45%"}, {"frequency_cm-1": 327, "symmetry": "Tu", "relative_intensity": 30, "raman_active": false, "kinetic_energy": "O 69%, Sc 31%", "motion": "stretches Sc–O"}, {"frequency_cm-1": 354, "symmetry": "Tu", "relative_intensity": 88, "raman_active": false, "kinetic_energy": "O 80%, Sc 20%", "motion": "stretches Sc–O"}, {"frequency_cm-1": 370, "symmetry": "Tu", "relative_intensity": 35, "raman_active": false, "kinetic_energy": "Sc 51%, O 49%", "motion": "stretches Sc–O"}, {"frequency_cm-1": 382, "symmetry": "Tu", "relative_intensity": 4, "raman_active": false, "kinetic_energy": "O 87%"}, {"frequency_cm-1": 404, "symmetry": "Tu", "relative_intensity": 100, "raman_active": false, "kinetic_energy": "O 72%, Sc 28%", "motion": "stretches Sc–O"}, {"frequency_cm-1": 624, "symmetry": "Tu", "relative_intensity": 9, "raman_active": false, "kinetic_energy": "O 84%, Sc 16%", "motion": "stretches Sc–O"}, {"frequency_cm-1": 667, "symmetry": "Tg", "relative_intensity": null, "raman_active": true, "kinetic_energy": "O 90%", "motion": "stretches Sc–O"}], "all_absorbing_lines_cm-1": [173, 212, 234, 250, 268, 308, 327, 354, 370, 382, 404, 444, 468, 504, 539, 624], "their_relative_intensities": [0, 0, 1, 4, 1, 16, 30, 88, 35, 4, 100, 0, 0, 1, 1, 9]}, "measured": ["The measured highest Raman-active phonon that isn't an LO mode is 669 cm⁻¹, at room temperature, by Raman scattering, on a powder (Abrashev et al., Journal of Applied Physics, 2014).", "A measured frequency includes anharmonicity, which a harmonic one leaves out, and a mode that the measurement doesn't see can lie higher."], "ground_state": {"method": "r²SCAN", "program": "our DFT code", "energy_above_hull_meV_per_atom": 0, "magnetic_order": "none"}, "notes_on_the_results": {"notes": ["The second strongest line, at 354 cm⁻¹, is 88% as strong as the strongest, so a small error could make them change places.", "The Born charges, as means over directions and each element's atoms, are 3.75 for Sc and −2.50 for O. A flat surface's strongest phonon polariton, at which the permittivity is −1, lies at 678 cm⁻¹.", "The remaining notes are on the crystal's structure and ground state.", "Only estimates put some other structures of this formula higher, so one may still be lower. They rest partly on a stored DFT result in ABINIT's r²SCAN, shifted by a fit to the scale of our DFT code's r²SCAN, and partly on a structure that a learned potential relaxed, and DFT didn't."]}, "run_times": {"this_property": ["Our DFT code, r²SCAN DFPT Γ-point phonons, permittivity and Born charges with their ground state (40 atoms, 3×3×3 k-mesh): 9.7 min on 16 vCPUs (Intel Xeon)."]}}